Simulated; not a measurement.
{"formula": "Rb2MnSnTe4", "space_group": "Fddd", "property": "magnetic ground state among collinear orders", "method": {"name": "r²SCAN+rVV10", "program": "dft", "known_error": "On insulators without a U in our tests, it told rightly whether a magnet has a net moment or is an antiferromagnet in 124 of 135, missed measured ordered moments by 0.4 μB on average, and gave an order to 9 of 22 that really have none. Its competing phases and elements may have used any of our builds. Put on one zero, their energies agreed within 0.13 meV per atom in nine of ten, but about one magnetic run in fifty ended in another state."}, "notes": ["The moments are spins alone, and a site's is that within a sphere whose radius is about 0.4 of its atom's shortest bond.", "The values with spin–orbit coupling rest on a further run, with no atom moved and the spins started along c. All the others leave it out.", "Without a U, the gap in r²SCAN+rVV10 of a compound with moments on an open d shell can be several times too narrow.", "With spin–orbit coupling a gap in r²SCAN+rVV10 is usually too narrow, so it needn't be nearer the real one than the gap without."], "caution": "Some of these results are doubtful; see the notes after them.", "structure": {"origin_choice": 2, "cell": {"a": 6.675, "b": 14.839, "c": 25.094}, "sites": [["Rb", "16g", 0.125, 0.125, 0.4396], ["Mn", "8a", 0.125, 0.125, 0.125], ["Sn", "8b", 0.125, 0.125, 0.625], ["Te", "32h", 0.1275, 0.2716, 0.3121]], "relaxed_in": "r²SCAN+rVV10", "starting_structure": "a calculated one, made by putting other elements into a structure from the Materials Project or the Crystallography Open Database and relaxing it with the learned potential PET-OMat"}, "values": {"magnetic_order": "antiferromagnetic", "kind_of_order_is_decided_in_this_method": true, "net_moment_μB_per_formula_unit": 0.0, "site_moments_μB": {"Mn": [4.38, -4.38]}, "with_spin_orbit": {"sizes_of_spin_moments_μB": {"Mn": 4.37}}, "without_it_on_the_same_k_points": {"sizes_of_spin_moments_μB": {"Mn": 4.38}}, "list_of_orders": [{"order": "the ground state's order (spins opposed in all of the Mn–Mn pairs at 6.65 Å and 1/4 at 7.49 Å)", "energy_meV_per_magnetic_atom": -5.3}, {"order": "spins opposed in all of the Mn–Mn pairs at 6.65 Å and 3/4 at 7.49 Å", "energy_meV_per_magnetic_atom": -4.5}, {"order": "spins opposed in none of the Mn–Mn pairs at 6.65 Å and half at 7.49 Å", "energy_meV_per_magnetic_atom": -2.9}, {"order": "spins opposed in none of the Mn–Mn pairs at 6.65 Å and all at 7.49 Å", "energy_meV_per_magnetic_atom": -1.7}, {"order": "parallel spins", "energy_meV_per_magnetic_atom": 0}]}, "ground_state": {"method": "r²SCAN+rVV10", "program": "dft", "energy_above_hull_meV_per_atom": 27}, "notes_on_the_results": {"notes": ["By their coarse meshes of k-points, the list's energies can be several meV off.", "Spins are opposed in all of the Mn–Mn pairs at 6.68 Å and in 1/4 at 7.48 Å. The spins form (111) layers 1.5 to 4.4 Å apart, two up and two down. With its spins parallel, the net moment is 5.00 μB per formula unit, which counts the spin outside the spheres too.", "This is the lowest state found from five collinear starts. The list's distances and energies, per Mn, are from rougher runs with fewer k-points, on the structure relaxed from parallel spins. With the two compared states relaxed and with the full k-points, this state lies 5.3 meV per Mn below parallel spins.", "The ground state's band edges weren't searched for again with spin–orbit coupling, so its gap with that may be too wide."]}}